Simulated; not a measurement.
{"formula": "Li6Ir2Ga", "space_group": "R-3m", "property": "optical response and colour of a metal", "method": {"name": "r²SCAN", "program": "dft", "known_error": "In our tests on 21 metals, its reflectance near 633 nm missed the measured one by 4 percentage points in the median, but by 19 to 28 in copper, TiN and AuAl₂, and in an earlier test by 38 in VN."}, "notes": ["The spectrum is that of independent particles, without local fields or spin–orbit coupling. The free electrons' damping isn't calculated, but taken as 0.1 eV. The transitions between bands are smeared by 0.1 eV, and their lifetimes, which would smooth peaks and dips, are left out.", "A reflectance is a flat surface's at normal incidence, and the colour is that of its mirror reflection in daylight. They and ε are means over polarisations. The film is free-standing and has that mean ε, and the sunlight is AM1.5G. The sphere is far smaller than the wavelength, and a value for a range is a mean over photon energy.", "The lowest plasmon is taken as the first energy at which ε₁ rises through zero with an ε₂ under 2, or under 5 if that zero is sharp. The strongest peak of energy loss can lie far higher. Over 8 eV ε₁ often grazes zero, so the plasmon can be many eV wide, and another zero could have counted. Its energy hasn't been tested against measurement."], "structure": {"cell": {"a": 7.518, "c": 7.425}, "sites": [["Li", "18f", 0.3279, 0, 0], ["Ir", "6c", 0, 0, 0.1703], ["Ga", "3b", 0, 0, 0.5]], "relaxed_in": "r²SCAN", "starting_structure": "a calculated one from the Alexandria database"}, "values": {"unscreened_plasma_energy_of_free_electrons_eV": 5.57, "least_unscreened_plasma_energy_over_polarisations_eV": 3.1, "polarisation_of_plasmon_and_onset": "along c", "lowest_plasmon_eV": 11.51, "interband_onset_eV": null, "reflectance_percent": {"450 nm": 57, "550 nm": 61, "633 nm": 61, "650 nm": 61}, "permittivity_at_633_nm": {"ε1": -5.7, "ε2": 17}, "interband_ε2": {"0.5 eV": 15, "0.75 eV": 12, "1 eV": 15, "1.25 eV": 23, "1.5 eV": 21, "2 eV": 16, "3 eV": 9.9, "5 eV": 2.8}, "plasmonic_quality_−ε1/ε2_at_633_nm": 0.33, "colour_CIELAB": {"L*": 82, "a*": -1, "b*": 2, "C*": 3}, "sunlight_absorbed_by_an_opaque_piece_percent": 40, "daylight_through_a_10_nm_film_percent": 28, "width_of_hyperbolic_range_eV": 0.23, "absorption_of_a_small_sphere_in_water_um2_per_um3": {"400 to 700 nm": 16, "700 to 1350 nm": 3.9}, "mean_interband_ε2_from_800_to_2500_nm": 17}, "ground_state": {"method": "r²SCAN", "program": "dft", "energy_above_hull_meV_per_atom": 41, "magnetic_order": "none"}, "notes_on_the_results": {"notes": ["The free electrons' plasma energy is 5.57 eV (3.1 across c and 8.6 along c). The plasmon is given for light polarised along c, where the crystal conducts best. With the transitions between bands, the lowest plasmon lies at 11.51 eV, where that polarisation's ε₁ rises through zero and ε₂, with the free electrons' part, is 1.1.", "Up to 8 eV, the mean ε₂ of the transitions between bands has a local peak of 23 at 1.3 eV. For light polarised along c, the ε₂ of the transitions between bands is already over 1 at 0.3 eV, the lowest energy that is looked at, so no onset is given. A clear window, in which it stays under 1 just above the plasmon, is looked for only where the plasmon lies under 5 eV.", "At 633 nm, by axis, ε is 3.1 + 19i across c and −23 + 14i along c. Depending on the polarisation, it reflects 50% across c and 82% along c, a contrast of 32 points.", "Between 0.5 and 5 eV, a small sphere of it in water absorbs with its most prominent peak at 4.89 eV, where its cross-section for each volume is 137 μm² per μm³ and ε is −3.5 + 2.7i for the polarisation that absorbs most. The sphere's plasmon needs ε₁ near −3.5 and a small ε₂.", "From 0.97 eV to 1.20 eV the crystal is hyperbolic: ε₁ is negative for one polarisation and positive for another, and in both larger in size than ε₂. The loss matters least at 1.01 eV, where ε is 11 + 7.9i across c and −50 + 39i along c. Its lower end is set by the positive ε₁, and just beyond it ε is 7.3 + 7.9i across c. Its upper end is set by the positive ε₁, and just beyond it ε is 17 + 17i across c."]}, "run_times": {"this_property": ["r²SCAN single point with independent-particle optics (9 atoms, 540 k-points, 83 bands, k·p interpolation between the k-points): 1.9 min on 4 vCPUs (Intel Xeon)."]}}